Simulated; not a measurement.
{"formula": "Ag3PS4", "space_group": "Pmn2_1", "property": "refractive index and optical absorption", "method": {"name": "r²SCAN by independent particles, moved to HSE06's gap, without excitons, local fields, phonons or spin–orbit coupling", "program": "dft", "known_error": "In our tests on 54 crystals with direct gaps over 1.2 eV, it missed the refractive index measured below the gap by 3% on average, while Abbe numbers were about a quarter too high, and absorption near the edge was often only half the measured."}, "notes": ["The onsets share the error of HSE06's gap. In our tests on 80 compounds of Cu or Ag, HSE06 missed the measured gap by 0.35 eV on average, and was usually too narrow.", "The remaining notes are on the crystal's structure and ground state.", "r²SCAN puts Cu's and Ag's filled d levels too high, so such a compound's gap is typically 0.6 to 1.1 eV too narrow, and can close."], "structure": {"cell": {"a": 7.638, "b": 6.907, "c": 6.51}, "sites": [["Ag", "2a", 0, 0.1479, 0], ["Ag", "4b", 0.2234, 0.2996, 0.4452], ["P", "2a", 0, 0.8054, 0.4688], ["S", "2a", 0, 0.0763, 0.6011], ["S", "2a", 0, 0.8084, 0.1543], ["S", "4b", 0.2202, 0.6568, 0.567]], "relaxed_in": "r²SCAN", "starting_structure": "a measured one from the Crystallography Open Database"}, "values": {"refractive_index_at_long_wavelengths": 2.48, "electronic_permittivity": 6.17, "refractive_index_at_589_nm": 2.65, "refractive_index_at_589_nm_by_polarisation": {"along a": 2.63, "along b": 2.64, "along c": 2.68}, "birefringence_at_long_wavelengths": 0.049, "birefringence_at_589_nm": 0.045, "abbe_number": null, "onset_of_direct_absorption_at_1_per_μm_eV": 2.68, "onset_above_band_gap_eV": 0.43, "onset_of_direct_absorption_at_10_per_μm_eV": 3.56, "direct_absorption_at_589_nm_per_μm": 0, "efficiency_of_an_ideal_solar_cell_0.5_μm_thick_by_direct_absorption_percent": 7.8}, "measured": ["The measured optical gap is 2.43 eV, at room temperature, by diffuse reflectance, taken here to be of the form with space group Pmn2_1 (Yang et al., Dalton Transactions, 2021).", "A measured optical gap includes the effect of vibrations, which usually narrow it, by as much as 1 eV in the widest gaps. The exciton's binding lowers it too, and only some calculations include that. It can lie above a calculated one where the gap is indirect or forbidden, or where it is read from a Tauc plot, which depends on the kind of transition that is assumed."], "ground_state": {"method": "r²SCAN", "program": "dft", "energy_above_hull_meV_per_atom": 0, "magnetic_order": "none"}, "notes_on_the_results": {"notes": ["Every transition is moved up by 0.73 eV, which makes the least direct gap 2.25 eV, as in HSE06. That is also its band gap.", "The transition across r²SCAN's least direct gap, at Γ, is forbidden or nearly so: its Kane energy 2|p|²/m is under 0.01 eV. The first transition at that point whose mean Kane energy is 1 eV or more lies 0.30 eV higher.", "Direct absorption that is under 1 per μm, but can still matter in a thick piece, begins at the least direct gap of 2.25 eV.", "Some polarisation reaches 1 per μm at 2.57 eV, and at 2.79 eV all of them do, a spread of 0.21 eV. By axis, it is first reached at 2.57 eV along a, 2.79 eV along b and 2.74 eV along c.", "Up to 9 eV, the mean ε₂, smoothed, has peaks of 8.7 at 4.9 eV and 6.4 at 7.3 eV.", "The mean index rises by 0.1764 from 656 to 486 nm, for an Abbe number of 9.4, which doesn't count, since the crystal absorbs at or near those wavelengths.", "Sunlight (AM1.5G) offers 9.8 mA/cm² above the band gap of 2.25 eV, of which a film 500 nm thick on a mirror, with no reflection at its front, absorbs 4.4. With only the radiative loss of a perfect absorber with that gap, a film's efficiency would be 7.8%."]}, "run_times": {"this_property": ["HSE06 single point (16 atoms, 36 k-points): 2.0 min on 16 vCPUs (Intel Xeon).", "r²SCAN single point with independent-particle optics, 2 runs (16 atoms, 54 k-points): 45 s (1 k-point for the optics, 27 empty bands) and 14 min (65 empty bands) on 4 vCPUs (Intel Xeon).", "Together these used 89 vCPU-minutes."]}}